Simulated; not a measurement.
{"formula": "ZrCoZn5", "space_group": "P4/mmm", "property": "magnetic moments under pressure", "method": {"name": "r²SCAN, from cells of slightly less and more volume with the shape and atoms relaxed, at 0 K", "program": "dft", "known_error": "In our tests of r²SCAN on three strongly magnetic metals, the net moment's fall with pressure was within 12% of the measured one in two of them, but three times too small in YFe₂, and in 29 crystals whose d ln m/d ln V was 1 or more, another meta-GGA found no magnetic order in half, and typically differed by a factor of two in the rest."}, "notes": ["The remaining notes are on the crystal's structure and ground state.", "r²SCAN puts the magnetic metals Cr, Fe and Co too low in energy beside many of their compounds, so one that has been made can seem unstable, most of all where that element is among its competing phases.", "r²SCAN can give a metal moments that are too large, or that the real one lacks, and can choose the wrong order."], "values": {"log_moment_slope_with_log_volume": 1.06, "hydrostatic_bulk_modulus_GPa": 101}, "structure": {"cell": {"a": 4.164, "c": 6.379}, "sites": [["Zr", "1a", 0, 0, 0], ["Co", "1b", 0, 0, 0.5], ["Zn", "1c", 0.5, 0.5, 0], ["Zn", "4i", 0, 0.5, 0.2965]], "relaxed_in": "r²SCAN", "starting_structure": "a calculated one from the Alexandria database"}, "ground_state": {"method": "r²SCAN", "program": "dft", "energy_above_hull_meV_per_atom": 98, "magnetic_order": "antiferromagnetic"}, "notes_on_the_results": {"notes": ["With 2% less and more volume (steps of 0.02 in ln V), and the shape and atoms relaxed, in the same magnetic order, the pressure changes by +2.11 and −1.94 GPa, which is a bulk modulus of 101 GPa. Each 1% of volume changes a by 0.39% and c by 0.22%.", "The integral of the spin density's size, which is 0.39 μB per atom, changes by −2.25% when squeezed and by +2.00% when stretched, so d ln m/d ln V is 1.06."]}, "run_times": {"this_property": ["r²SCAN relaxation in a fixed cell, 5 runs (14 atoms, 392 k-points, spin-polarised): from 20 s (1 step) to 57 s (3 steps) on 16 vCPUs (Intel Xeon), summing to 3.0 min."]}}